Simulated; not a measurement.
{"formula": "Sn2SeS", "space_group": "Pmc2_1", "property": "Bader charges", "method": {"name": "r²SCAN+rVV10, with Bader's analysis of the density", "program": "our DFT code", "known_error": "In our tests on over 100 crystals, our DFT code's and VASP's mean charges of an element differed by 0.01 e in the median, and by about 0.3 e at most, in perchlorates, where our DFT code's match a calculation with all the electrons."}, "notes": ["A Bader charge is not an oxidation state: in a salt it's usually smaller, and in an alloy it also counts how the atoms share the space.", "Our own script averages the atoms' charges, and gives any maximum of the density on a bond between two like atoms of a non-metal or metalloid to those atoms.", "The values leave out spin–orbit coupling."], "caution": "The crystal's structure or ground state is in some doubt; see the notes after the results.", "structure": {"cell": {"a": 4.034, "b": 4.538, "c": 11.339}, "sites": [["Sn", "2a", 0, 0.1071, 0], ["Sn", "2b", 0.5, 0.3547, 0.2362], ["Se", "2a", 0, 0.2367, 0.7602], ["S", "2b", 0.5, 0.2631, 0.4642]], "relaxed_in": "r²SCAN+rVV10", "starting_structure": "a calculated one from the Materials Project"}, "values": {"mean_charges_e": {"Sn": 0.94, "Se": -0.88, "S": -1.0}, "mean_basin_volumes_Å3": {"Sn": 23.5, "Se": 29.4, "S": 27.3}}, "ground_state": {"method": "r²SCAN+rVV10", "program": "our DFT code", "energy_above_hull_meV_per_atom": 5, "magnetic_order": "none"}, "notes_on_the_results": {"notes": ["The remaining notes are on the crystal's structure and ground state.", "At its size, the gap in r²SCAN+rVV10 is typically 20 to 40% too narrow, by our tests, and can be under half the real one."]}, "run_times": {"this_property": ["Our DFT code, r²SCAN+rVV10 single point with Bader charges (8 atoms, 192 k-points): 30 s on 4 vCPUs (AMD EPYC)."]}}